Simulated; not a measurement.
{"series": "Loss of CF3 from MMe(CF3) as a radical, in the gas", "what_changes": "the central atom, M", "about": "These values are gathered from the members' own records, and the series may have further members that aren't given here. A pair of members is compared in the methods that have both. The methods disagree on it if two put it in opposite orders, each by more than any stated margin, and it's otherwise too close to tell if one is within that margin. Signs are counted likewise. A percentage is null where the mean size is within the margin. Agreement between methods doesn't show that they're right.", "quantities": [{"quantity": "the reaction's enthalpy at 298 K, in kJ/mol", "methods_and_checks": ["Single points, in Gaussian bases, on PBE0-D3(BJ) structures, with shared vibrational and spin–orbit terms. CCSD(T) is in a triple-zeta basis, with MP2's correction to quadruple zeta. A member may never have been made. The check that follows covers only the members that are marked as within it. On 36 measured main-group bond enthalpies (nearly all to H, halogens or alkyls, and none of them to Ga or In), ωB97M-V is off by a mean of 10 kJ/mol (3.1%), and passes the marks that were set beforehand."], "members": [{"member": "ZnMe(CF3)", "note": "Bonds like this one missed the check: ωB97M-V puts the first bonds of ZnEt2, CdMe2 and HgMe2 15 to 26% over their measured values, and CCSD(T) is high too.", "ωB97M-V": 317.5, "PBE0-D3(BJ)": 291.6, "r²SCAN-D4": 288.9, "ωB97M(2)": 317.0, "CCSD(T)": 322.5}, {"member": "SeMe(CF3)", "note": "It's within the check.", "ωB97M-V": 271.4, "PBE0-D3(BJ)": 258.6, "r²SCAN-D4": 254.7, "ωB97M(2)": 275.5, "CCSD(T)": 271.2}, {"member": "TeMe(CF3)", "note": "It's within the check. TeMe has a degenerate ground state, whose spin–orbit lowering (about 22 kJ/mol to first order) is treated only roughly, and may be missed in part or wholly. Every method shares that error.", "ωB97M-V": 220.0, "PBE0-D3(BJ)": 208.1, "r²SCAN-D4": 202.9, "ωB97M(2)": 223.3, "CCSD(T)": 219.8}], "agreement": {"margin": 4.0, "all methods": {"on_each_member's_sign": {"agree": 3, "disagree": 0}, "on_each_pair's_order": {"agree": 3, "disagree": 0}}, "PBE0-D3(BJ) against ωB97M-V": {"on_each_member's_sign": {"agree": 3, "disagree": 0}, "on_each_pair's_order": {"agree": 3, "disagree": 0}, "mean_difference": -16.9, "mean_absolute_difference_as_percent_of_the_mean_size": 6.3, "mean_absolute_difference_in_changes_between_members_as_percent_of_their_mean_size": 14.4}, "r²SCAN-D4 against ωB97M-V": {"on_each_member's_sign": {"agree": 3, "disagree": 0}, "on_each_pair's_order": {"agree": 3, "disagree": 0}, "mean_difference": -20.8, "mean_absolute_difference_as_percent_of_the_mean_size": 7.7, "mean_absolute_difference_in_changes_between_members_as_percent_of_their_mean_size": 12.2}, "ωB97M(2) against ωB97M-V": {"on_each_member's_sign": {"agree": 3, "disagree": 0}, "on_each_pair's_order": {"agree": 3, "disagree": 0}, "mean_difference": 2.3, "mean_absolute_difference_as_percent_of_the_mean_size": 1.0, "mean_absolute_difference_in_changes_between_members_as_percent_of_their_mean_size": 4.7}, "CCSD(T) against ωB97M-V": {"on_each_member's_sign": {"agree": 3, "disagree": 0}, "on_each_pair's_order": {"agree": 3, "disagree": 0}, "mean_difference": 1.53, "mean_absolute_difference_as_percent_of_the_mean_size": 0.7, "mean_absolute_difference_in_changes_between_members_as_percent_of_their_mean_size": 5.3}}}, {"quantity": "the length of the bond that breaks, in Å", "methods_and_checks": ["Relaxed in PBE0-D3(BJ), in the DFT code. On 33 measured gas-phase bond lengths, PBE0-D3(BJ) is off by a mean of 0.009 Å (0.5%), and passes the marks that were set beforehand."], "members": [{"member": "ZnMe(CF3)", "PBE0-D3(BJ)": 1.982}, {"member": "SeMe(CF3)", "PBE0-D3(BJ)": 1.949}, {"member": "TeMe(CF3)", "PBE0-D3(BJ)": 2.167}]}]}